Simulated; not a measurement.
{"formula": "Cu2ScF8", "space_group": "C2/m", "property": "band gap", "method": {"name": "HSE06, without phonons or spin–orbit coupling", "program": "dft", "known_error": "In our tests HSE06 left no gap in two magnets that are measured to have one of about 1 eV or more."}, "notes": ["The calculation keeps the crystal's symmetry, so it could miss a gap that needs orbitals or charges to order, or atoms to pair.", "The remaining notes are on the crystal's structure and ground state.", "Without a U, r²SCAN can turn an insulating oxide or halide with moments into a metal.", "r²SCAN can give a metal moments that are too large, or that the real one lacks, and can choose the wrong order."], "caution": "The crystal's structure or ground state is in some doubt; see the notes after the results.", "structure": {"cell": {"a": 9.123, "b": 6.69, "c": 4.267, "beta": 91.89}, "sites": [["Cu", "4i", 0.3821, 0, 0.7463], ["Sc", "2a", 0, 0, 0], ["F", "4i", 0.1784, 0, 0.7381], ["F", "4i", 0.4073, 0, 0.2491], ["F", "8j", 0.1068, 0.2206, 0.2417]], "relaxed_in": "r²SCAN", "starting_structure": "a calculated one from the Alexandria database"}, "values": {"band_gap_eV": 0.0}, "ground_state": {"method": "r²SCAN", "program": "dft", "energy_above_hull_meV_per_atom": 44, "band_gap_eV": 0.0, "magnetic_order": "antiferromagnetic", "kind_of_order_is_decided_in_this_method": false}, "notes_on_the_results": {"notes": ["The remaining notes are on the crystal's structure and ground state.", "The magnetic order is undecided, since the lowest states are too close to rank with confidence.", "The ground state's Fermi level lies about 0.6 eV below a gap of about 0.8 eV, with 2 holes between them for every 22 atoms."]}, "run_times": {"this_property": ["HSE06 single point with band energies, 2 runs (22 atoms, 60 k-points, bands at 6 k-points, spin-polarised): 2.0 to 2.5 min each on 16 vCPUs (AMD EPYC).", "PBEsol+U single point, 2 runs (22 atoms, 12 k-points, spin-polarised): 10 to 11 s each on 4 vCPUs (AMD EPYC).", "PBEsol+U search for the lowest filling of the orbitals (22 atoms, 12 k-points, spin-polarised, light settings): 12 s on 4 vCPUs (AMD EPYC).", "Together these used 74 vCPU-minutes."]}}